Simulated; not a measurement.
{"property": "capture of carriers at a defect's level", "host": "zinc-blende GaAs", "formula": "GaAs", "space_group": "F-43m", "defect": "Ir on a site of Ga", "symbol": "Ir_Ga", "level": "(+1/0)", "series": ["Capture at the levels of Ir_Ga in zinc-blende GaAs", "Capture at the (+1/0) level of Ir_Ga in zinc-blende GaAs, alone and with a neighbouring defect", "Capture at the (+1/0) level of defects on a site of Ga in zinc-blende GaAs", "Capture at the (+1/0) level of Ir on a cation's site, in several hosts"], "method": "Every value is calculated by DFT, and not measured, in our plane-wave PAW DFT code. Each is under its method's name: the screened hybrid HSE06; DD-r²SCAN, which is r²SCAN with a share of 1/ε∞ = 0.086 of unscreened exact exchange; the middle-range hybrid HISS; or plain r²SCAN, whose gap is too narrow. The cell has 216 sites, on r²SCAN's lattice, with one mean-value k-point and smooth cutoffs centred on 330 eV (HSE06 and HISS) and 570 eV (DD-r²SCAN and r²SCAN). The defect's runs and the band edges take large frozen cores for As. Each charge's start came from a search of many sites, shapes and spins in r²SCAN and HSE06. HSE06 relaxed those starts. To find two states that a downhill path joins, one charge's structure is then given the other charge and relaxed. Each method relaxed both states at those spins, and followed each along the line through the minima, with closed shells kept unpolarised. Lower electronic states were searched for at both minima's structures, and not at the other points. The points take a looser SCF tolerance than the default, which moved a test's energy by under 0.2 meV. Where the carrier leaves its orbital on the defect, the difference of the two curves is extended as a straight line. Levels have Kumagai and Oba's correction (Phys. Rev. B 89, 195205), and count from that method's own band edges. The ions beyond the cell are added, as a second vibration that a point charge displaces, to the relaxation energies, Huang–Rhys factors, light, barriers and cross-sections. Cross-sections follow Alkauskas, Yan and Van de Walle (Phys. Rev. B 90, 075202), on each method's anharmonic curves. All take HSE06's electron–phonon coupling with the bands within 26 meV of the edge, uncorrected for the cell's charge, and a point charge's Sommerfeld factor at HSE06's harmonic mean mass. That analysis is by our own code. There is no spin–orbit coupling, dispersion term, vibrational entropy or narrowing of the gap by vibrations.", "lab_check": {"result": "This kind missed most of the marks that were set before it was compared with measurements. Only its levels passed. The figures are HSE06's, mostly for Si, Ge and GaN, and no gate oxide or silicon nitride was checked.", "levels": "Passed in HSE06 and DD-r²SCAN, and missed in the other two. 55 of 57 were found, and missed by 0.13 eV on average (10% of the gap), and by up to 0.67. DD-r²SCAN's missed by 0.13, HISS's by 0.18 and r²SCAN's by 0.28. Differences within a host missed by 0.14 eV, which is 90% of their mean size, though those over 0.2 eV had the right sign in 93% of pairs. The only three in oxides (Ga₂O₃ and ZnO) were all about 0.4 eV too shallow (34 to 71% of their depth). HSE06's gaps of GaN and AlN are 8% too narrow, and the other hybrids' 5 to 16% too wide. Oxides' gaps may be further off.", "relaxation_energies": "Missed. 20 were too large by 0.17 eV on average (53% of the measured mean), as an offset and not a factor, and the other hybrids' were larger still. In GaN about 0.07 eV of that comes from how the measured ones are defined. Changes within a host were good to 28%, and those over 0.1 eV had the right sign in 96% of pairs. Ten phonon energies were 37% too low, largely as they leave out the ions beyond the cell.", "light": "Missed. All 16 energies were too low, by 0.45 eV on average (17%; DD-r²SCAN's missed by 12% and HISS's by 11%) and by up to 1.3 in ZnO, though changes over 0.2 eV within a host all had the right sign. Ten widths in GaN were within 11% on average, but their order was unreliable.", "cross_sections": "Missed badly. 30 of 44 got a value. The 16 that release under three times their relaxation energy were off by a median factor of 10, and by up to 10⁵. The other 14 were off by a median factor of about 6,000, and by up to 10¹⁰ or more, nearly all too low, as were all 7 at attractive centres.", "barriers": "Missed. The cross-sections' own had a value for only 11, which missed by 0.02 eV on average, or as much as their size. Of the 16 classical barriers on the curves, 8 were under 0.1 eV, and the rest were 0.12 to 2.3 eV. So a high barrier or a small cross-section here doesn't show that the real capture is slow."}, "known_error": "A random sample, of 69 levels of 25 defects, was repeated in HSE06 in a cell about twice as large, at one k-point. In gaps over 2 eV the levels moved by 0.3% of the gap on average, the relaxation energies by 1.5% of their mean and the barriers by 5% of theirs. In narrower gaps those were 1.3%, 7% and 27%, the last mostly in a few cases. Cross-sections typically moved under twofold, but at worst by over 10⁵ (in Ge). By the later, fuller set of those repeats, about one in nine distances between the minima, and one in seven Huang–Rhys factors, moved by 10% or more. Searching 26 crossings in all coordinates changed their barriers by about 20% of their mean, and lowered 5 by over 0.1 eV. In a small cell, VASP's HSE06 repeated 172 sums of the two relaxation energies to 0.3% of their mean in the wider gaps, and to 0.5% in the narrower. In one more it ended in another electronic state, and was 55% higher. A barrier that rests on an extended curve is rough. Searching 47 defects again, with three times the random moves, found a state that was over 0.1 eV lower at 5 of their 154 stable charges (3%), all in oxides.", "definitions": "Q is the mass-weighted distance along the straight line from the higher charge's minimum (x = 0) to the lower's (x = 1). A charge's relaxation energy is its energy at the other's structure above its own minimum. Its phonon energy is from the cell's curvature along Q about that minimum, and its Huang–Rhys factor counts the phonons in its relaxation. A barrier on the curves is the least classical energy at which the two states meet, with the carrier at its band's edge. Tunnelling or a crossing off the line can make a real activation energy far lower, and a repulsive centre's field adds to it. Marcus's is (released − λ)²/4λ, for the mean relaxation energy λ, where the two are within twofold. A capture is inverted if it releases more than the final charge's relaxation energy. Light's energies are vertical ones, between the level and that band's edge. They're given where they lie in the gap and both charges keep the carrier on the defect, and don't show that it glows. A width is at half height, for a Gaussian. It takes one vibration along the line for all those in the cell, and so is narrower than they would give wherever soft and stiff ones both take part. A cross-section is for direct capture by many phonons alone, into one final structure, and is the coefficient over √(3kT/m), with the density-of-states mass. It leaves out capture through excited or hydrogen-like states, other vibrations, Auger capture and light, so a real one can be far larger. The carrier is taken to be in its band, though many oxides trap holes by themselves. A host's atom between the sites, with an empty site beside it, has sometimes just swung aside by about 1 Å, with its bonds whole. A small v is a vacancy.", "notes_with_values_in_HSE06_unless_they_name_another_method": ["Some of these results are doubtful; see the notes after them."], "band_gap_eV": {"HSE06": 1.35, "DD-r²SCAN": 1.35, "HISS": 1.72, "r²SCAN": 0.96}, "level_above_valence_band_eV": {"HSE06": 0.52, "DD-r²SCAN": 0.54, "HISS": 0.54, "r²SCAN": 0.43}, "distance_between_the_minima_u½Å": {"HSE06": 2.56, "DD-r²SCAN": 2.32, "HISS": 2.51, "r²SCAN": 2.23}, "longest_move_of_an_atom_Å": {"HSE06": 0.11, "DD-r²SCAN": 0.1, "HISS": 0.11, "r²SCAN": 0.09}, "part_of_each_relaxation_energy_from_ions_beyond_the_cell_eV": 0.01, "states": [{"charge": 1, "net_spin_μB": 1, "structure_in_HSE06": "One Ir lies on a 4-fold site of Ga, with 4 As at 2.38 to 2.40 Å.", "relaxation_energy_eV": {"HSE06": 0.14, "DD-r²SCAN": 0.13, "HISS": 0.17, "r²SCAN": 0.11}, "phonon_energy_meV": {"HSE06": 13, "DD-r²SCAN": 13, "HISS": 14, "r²SCAN": 13}, "Huang_Rhys_factor": {"HSE06": 11.0, "DD-r²SCAN": 9.0, "HISS": 11.0, "r²SCAN": 8.1}}, {"charge": 0, "net_spin_μB": 2, "structure_in_HSE06": "One Ir lies on a 4-fold site of Ga, with 4 As at 2.38 to 2.41 Å.", "relaxation_energy_eV": {"HSE06": 0.15, "DD-r²SCAN": 0.13, "HISS": 0.17, "r²SCAN": 0.12}, "phonon_energy_meV": {"HSE06": 13, "DD-r²SCAN": 14, "HISS": 14, "r²SCAN": 13}, "Huang_Rhys_factor": {"HSE06": 10.0, "DD-r²SCAN": 9.1, "HISS": 11.0, "r²SCAN": 8.2}}], "electron_capture": {"reaction": "Ir_Ga(+1) + e⁻ → Ir_Ga(0)", "centre": "attractive", "energy_released_eV": {"HSE06": 0.83, "DD-r²SCAN": 0.8, "HISS": 1.18, "r²SCAN": 0.53}, "barrier_rests_on_an_extended_curve_in": "HSE06, DD-r²SCAN, HISS and r²SCAN", "barrier_on_the_curves_eV": {"HSE06": 0.79, "DD-r²SCAN": 0.8, "HISS": 1.44, "r²SCAN": 0.35}, "Marcus's_barrier_eV": {"HSE06": 0.81, "DD-r²SCAN": 0.85, "HISS": 1.53, "r²SCAN": 0.37}, "emitted_light_eV": {"HSE06": 0.69, "DD-r²SCAN": 0.67, "HISS": 1.01, "r²SCAN": 0.41}, "its_width_at_0_K_eV": {"HSE06": 0.11, "DD-r²SCAN": 0.11, "HISS": 0.12, "r²SCAN": 0.1}, "absorbed_light_that_frees_the_carrier_eV": {"HSE06": 0.98, "DD-r²SCAN": 0.93, "HISS": 1.35, "r²SCAN": 0.64}, "doubts_on_the_cross_section": "In HSE06 the capture releases over three times its relaxation energy, where one vibration gives far too little, and other routes usually take over. The coupling along the line is very weak, as it is where symmetry forbids it, so other vibrations, or a band just past the edge, may carry the capture. An attractive centre often captures much faster through its hydrogen-like states.", "direct_multiphonon_cross_section_at_300_K_cm²": {"HSE06": "under 1e-24", "DD-r²SCAN": "under 1e-24", "HISS": "under 1e-24", "r²SCAN": 1e-22}, "in_HSE06": {"coupling_eV_per_u½Å": 0.0001, "coupling_taken_at": "Ir_Ga(0)", "Sommerfeld_factor_at_300_K": 3.2}}, "hole_capture": {"reaction": "Ir_Ga(0) + h⁺ → Ir_Ga(+1)", "centre": "neutral", "energy_released_eV": {"HSE06": 0.52, "DD-r²SCAN": 0.54, "HISS": 0.54, "r²SCAN": 0.43}, "barrier_rests_on_an_extended_curve_in": "HSE06, DD-r²SCAN, HISS and r²SCAN", "barrier_on_the_curves_eV": {"HSE06": 0.26, "DD-r²SCAN": 0.36, "HISS": 0.22, "r²SCAN": 0.24}, "Marcus's_barrier_eV": {"HSE06": 0.24, "DD-r²SCAN": 0.32, "HISS": 0.21, "r²SCAN": 0.21}, "emitted_light_eV": {"HSE06": 0.37, "DD-r²SCAN": 0.41, "HISS": 0.37, "r²SCAN": 0.31}, "its_width_at_0_K_eV": {"HSE06": 0.11, "DD-r²SCAN": 0.11, "HISS": 0.12, "r²SCAN": 0.1}, "absorbed_light_that_frees_the_carrier_eV": {"HSE06": 0.66, "DD-r²SCAN": 0.68, "HISS": 0.71, "r²SCAN": 0.55}, "doubts_on_the_cross_section": "In HSE06 the capture releases over three times its relaxation energy, where one vibration gives far too little, and other routes usually take over.", "direct_multiphonon_cross_section_at_300_K_cm²": {"HSE06": 1.3e-17, "DD-r²SCAN": 1e-18, "HISS": 2.6e-17, "r²SCAN": 3e-17}, "its_range_among_the_hybrids_in_decades": 1.4, "in_HSE06": {"coupling_eV_per_u½Å": 0.023, "coupling_taken_at": "Ir_Ga(0)", "Sommerfeld_factor_at_300_K": 1.0, "coefficient_at_300_K_cm³_per_s": 1.9e-10, "cross_section_cm²": {"150 K": 2.1e-19, "450 K": 1e-16}, "its_activation_energy_near_300_K_eV": 0.15}}, "agreement_between_methods": {"the_level_lies": {"in the gap's lower half": "HSE06, DD-r²SCAN, HISS and r²SCAN"}, "the_lower_barrier_on_the_curves_is": {"the hole's": "HSE06, DD-r²SCAN, HISS and r²SCAN"}, "the_electron's_capture_is": {"inverted": "HSE06, DD-r²SCAN, HISS and r²SCAN"}, "the_hole's_capture_is": {"inverted": "HSE06, DD-r²SCAN, HISS and r²SCAN"}, "range_of_λ_among_the_hybrids_as_percent_of_its_mean": 24}, "atoms_in_HSE06": {"orbital_that_takes_the_carrier": "By Löwdin's projections at x = 0.5 and one k-point, which can make like atoms differ, it has 28% on Ir1 (mostly d), 16% on As1 (mostly p) and 16% on As2 (mostly p), and 9% on the half of the atoms that is furthest from the defect.", "bonds_and_near_distances_that_change_most_Å_from_+1_to_0": ["Ga1–As2 2.512 → 2.450", "As1–Ga4 2.511 → 2.450", "Ga5–As4 2.482 → 2.457", "Ga6–As4 2.480 → 2.456", "Ga3–As3 2.511 → 2.489", "Ga2–As3 2.511 → 2.489"], "columns": "atom | place at x = 0, in Å from the defect's middle | move to x = 1, in Å | moments at x = 0 and 1, in μB | Bader charges likewise", "nearest_atoms": ["Ir1 | 0.00 0.00 0.00 | 0.01 -0.07 0.01 | 0.42 0.90 | -0.30 -0.28", "As1 | 1.42 -1.42 -1.28 | 0.07 0.04 -0.07 | 0.04 0.13 | -0.44 -0.53", "As2 | -1.27 -1.42 1.42 | -0.07 0.04 0.07 | 0.04 0.13 | -0.44 -0.53", "As3 | 1.42 1.28 1.42 | -0.01 -0.01 -0.01 | 0.04 0.06 | -0.44 -0.43", "As4 | -1.38 1.39 -1.39 | 0.02 -0.02 0.03 | 0.14 0.15 | -0.57 -0.57", "Ga1 | -2.78 0.00 2.85 | -0.05 -0.02 0.05 | 0.00 0.03 | 0.79 0.80", "Ga2 | 0.01 2.78 2.85 | 0.01 -0.03 -0.01 | 0.00 0.01 | 0.79 0.79", "Ga3 | 2.85 2.78 0.00 | -0.01 -0.03 0.01 | 0.00 0.02 | 0.79 0.79", "Ga4 | 2.85 0.00 -2.78 | 0.05 -0.02 -0.05 | 0.00 0.03 | 0.79 0.80", "Ga5 | -2.82 2.82 0.04 | 0.01 -0.03 -0.01 | 0.01 0.03 | 0.80 0.80", "Ga6 | 0.04 2.82 -2.83 | -0.02 -0.03 0.02 | 0.01 0.03 | 0.80 0.80"]}, "curves_in_HSE06": {"columns": "x | Q in u½Å | the cell's energy in eV above its own minimum, of Ir_Ga(+1) | of Ir_Ga(0). Brackets mark a point that the curve leaves out, as one charge's electrons are changing their state there or before it, and a dash one that wasn't obtained.", "points": ["-4.69 | -12.01 | 2.563 | –", "-3.36 | -8.60 | 1.381 | –", "-2.17 | -5.54 | 0.592 | –", "-1.04 | -2.65 | 0.138 | (0.313)", "0.00 | 0.00 | 0.000 | 0.131", "0.25 | 0.64 | 0.008 | 0.074", "0.50 | 1.28 | 0.032 | 0.033", "0.75 | 1.92 | 0.073 | 0.008", "1.00 | 2.56 | 0.130 | 0.000", "2.02 | 5.17 | (0.395) | 0.146", "3.06 | 7.84 | – | 0.610", "4.10 | 10.49 | – | 1.407", "5.18 | 13.25 | – | 2.582"]}, "host_crystal": {"primitive_cell_Å": ["2.8340 -2.8341 0.0000", "-2.8340 0.0000 -2.8340", "2.8340 2.8341 0.0000"], "supercell_matrix": [[3, 6, 3], [3, 0, 3], [3, 0, -3]], "nearest_image_Å": 17, "means_over_directions_in_r²SCAN": {"optical_permittivity": 11.67, "static_permittivity": 13.6, "mean_longitudinal_optical_phonon_meV": 36}, "masses_of_one_band_and_valley_in_HSE06": {"electron": {"density_of_states": 0.061, "harmonic_mean": 0.061}, "hole": {"density_of_states": 0.58, "harmonic_mean": 0.13}}}, "notes_on_the_results": {"notes_with_values_in_HSE06_unless_they_name_another_method": ["In the search for starts Ir_Ga(0) had another spin within 0.1 eV, so its spin is undecided.", "In this host bonds that should be equal can come out slightly unequal. "]}, "run_times": ["HSE06 relaxation and search for lower electronic states in our DFT code, 3 runs (216 atoms): 39 to 61 s each on one H100.", "HSE06 in our DFT code: both charges' relaxations, the points of both curves, and the searches for lower electronic states (216 atoms): 487 s on one H100.", "HSE06 relaxation of the perfect supercell, and band edges in the primitive cell, in our DFT code (216 atoms): 11 s on one H200.", "HSE06 electron–phonon couplings with the band edges in our DFT code (216 atoms): 168 s on one H100.", "DD-r²SCAN in our DFT code: both charges' relaxations, the points of both curves, and the searches for lower electronic states (216 atoms): 1,036 s on one H100.", "DD-r²SCAN relaxation of the perfect supercell, and band edges in the primitive cell, in our DFT code (216 atoms): 19 s on one H200.", "HISS in our DFT code: both charges' relaxations, the points of both curves, and the searches for lower electronic states (216 atoms): 523 s on one H100.", "HISS relaxation of the perfect supercell, and band edges in the primitive cell, in our DFT code (216 atoms): 22 s on one H200.", "r²SCAN in our DFT code: both charges' relaxations, the points of both curves, and the searches for lower electronic states (216 atoms): 6,204 s on 32 vCPUs (AMD EPYC 9755).", "r²SCAN relaxation of the perfect supercell, and band edges in the primitive cell, in our DFT code (216 atoms): 72 s on 32 vCPUs (AMD EPYC)."]}